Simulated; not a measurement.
{"title": "Sb in place of Si, by its depth in Si(001)-2×1, with its top layer of As", "sort": "surface segregation", "process": "epitaxy on Si from the vapour, or its doping, pretreatment or contamination", "equation": "Sb (deep) + Si (shallow) → Sb (shallow) + Si (deep)", "surface": "Si(001)-2×1, with its top layer of As: rows of dimers, eight to a cell. It is clean.", "series": [{"series": "surface segregation, as the dopant changes (crystal: Si; face: (001)-2×1; cover: none; top layers: with its top layer of As; where the dopant replaces only Si, whose outermost layer is the buried second one)", "what_changes": "the dopant", "here": "Sb"}, {"series": "surface segregation, as the top layers change (dopant: Sb; crystal: Si; face: (001)-2×1; cover: none)", "what_changes": "the top layers", "here": "with its top layer of As, where the dopant replaces only Si, whose outermost layer is the buried second one"}], "method": {"slab": "The slab has 14 atomic layers, and was built at the bulk's r²SCAN+rVV10 lattice constants. Its lowest two layers are held, as is the underside's ending of H. The top's reconstruction and cover were chosen, and weren't tested against others. The dopant was relaxed from the lattice's sites. No other form, such as an interstitial, was searched for. For this record DFT relaxed all but the 64 held atoms of the slab's 256 (Si₂₀₇SbAs₁₆H₃₂), in a periodic cell of 15.37 by 15.37 Å at 90° (2.36 nm²) that is 32.5 Å high.", "dft": "Plane-wave PAW DFT in our DFT code, with a cutoff of 510 eV (around which the plane waves fade out), the single k-point (0.25, 0.25), Gaussian smearing of 0.02 eV and a dipole correction. Structures were converged on r²SCAN+rVV10's own forces, to 0.03 eV/Å unless a doubt says otherwise, by our optimiser, in which a learned potential only chooses the next point. Each energy is then a single point with a search for lower electronic states, magnetic ones included. The values in HSE06-D3(BJ), rev-vdW-DF2 and RPBE are such single points on r²SCAN+rVV10's structures, and not those methods' own minima or saddles. RPBE has no dispersion term, so can put a state that dispersion binds, as it does a large adsorbed molecule, far too high.", "search": "Each slab was relaxed by DFT from the built lattice, with no search for rebuilt forms, so a lower form may exist.", "warnings": "The optimiser's points go through the program's interface for dynamics, which can warn of a trajectory's energy whenever the search jumps to an unrelated structure. A real change of electronic state at a given structure shows against its single point, and is then listed as a doubt."}, "known_errors": ["This sort of step missed our check against measurements. Against 6 measured segregation enthalpies on Si(001) and Ge(001), r²SCAN+rVV10 was off by 0.29 eV on average (53% of their mean size), and too low in 4. On the same structures the error was 0.30 eV (53%) in HSE06-D3(BJ), 0.26 eV (47%) in rev-vdW-DF2, 0.28 eV (51%) in RPBE. Of 9 differences over 0.3 eV between those cases, r²SCAN+rVV10 had the right sign in 8, and was off by 0.39 eV (72%) on average. The references are all one laboratory's, from growth that may not have reached equilibrium, and no compound was checked.", "On our structures, mostly of non-metals, VASP's single points repeated 133 of r²SCAN+rVV10's barriers to 0.008 eV on average (1% of their mean size), and 159 reaction energies to 0.012 eV (1%). A finer k-mesh moved such values by under 0.01 eV on average (under 1%), and by 0.17 eV at most.", "Segregation energies can depend more on the k-mesh than that average, where the dopant gives a carrier. A dopant can also give its carrier to the surface's own states, and its energy then needn't have levelled off by the deep reference's layer.", "Energies are electronic ones, extrapolated to no smearing, with no zero-point, thermal or entropy terms and no spin–orbit coupling. They hold for this slab and coverage, and the slab's size wasn't varied for this case."], "doubts": ["Some of these results are doubtful; see the notes after them."], "values": [{"quantity": "segregation energy to the second atomic layer", "definition": "The neutral slab's energy with the Sb atom there, less that with it in the ninth atomic layer, so it's negative where the shallower site is favoured. There is one Sb atom to 236 Å² of the face, so neither state is the dilute bulk's.", "eV": {"r²SCAN+rVV10": -0.3, "HSE06-D3(BJ)": -0.28, "rev-vdW-DF2": -0.32, "RPBE": -0.31}, "agreement": "The slab's 3 methods with dispersion agree on the sign, and span 0.04 eV, or 13% of r²SCAN+rVV10's value. RPBE, without dispersion, has the same sign as r²SCAN+rVV10."}, {"quantity": "segregation energy to the third atomic layer (between the dimer rows)", "definition": "As for the value before, at this site.", "eV": {"r²SCAN+rVV10": -0.11, "HSE06-D3(BJ)": -0.1, "rev-vdW-DF2": -0.11, "RPBE": -0.1}, "agreement": "The slab's 3 methods with dispersion agree on the sign, and span 0.01 eV, or 9% of r²SCAN+rVV10's value. RPBE, without dispersion, has the same sign as r²SCAN+rVV10."}, {"quantity": "segregation energy to the third atomic layer (under a dimer row)", "definition": "As for the value before, at this site.", "eV": {"r²SCAN+rVV10": 0.23, "HSE06-D3(BJ)": 0.24, "rev-vdW-DF2": 0.2, "RPBE": 0.22}, "agreement": "The slab's 3 methods with dispersion agree on the sign, and span 0.04 eV, or 17% of r²SCAN+rVV10's value. RPBE, without dispersion, has the same sign as r²SCAN+rVV10."}, {"quantity": "segregation energy to the fourth atomic layer (between the dimer rows)", "definition": "As for the value before, at this site.", "eV": {"r²SCAN+rVV10": -0.1, "HSE06-D3(BJ)": -0.07, "rev-vdW-DF2": -0.1, "RPBE": -0.1}, "agreement": "The slab's 3 methods with dispersion agree on the sign, and span 0.03 eV. RPBE, without dispersion, has the same sign as r²SCAN+rVV10."}, {"quantity": "segregation energy to the fourth atomic layer (under a dimer row)", "definition": "As for the value before, at this site.", "eV": {"r²SCAN+rVV10": 0.16, "HSE06-D3(BJ)": 0.16, "rev-vdW-DF2": 0.15, "RPBE": 0.16}, "agreement": "The slab's 3 methods with dispersion agree on the sign, and span 0.01 eV, or 6% of r²SCAN+rVV10's value. RPBE, without dispersion, has the same sign as r²SCAN+rVV10."}, {"quantity": "segregation energy to the sixth atomic layer", "definition": "As for the value before, at this site.", "eV": {"r²SCAN+rVV10": 0.01, "HSE06-D3(BJ)": 0.0, "rev-vdW-DF2": 0.0, "RPBE": 0.0}, "agreement": "The slab's 3 methods with dispersion span 0.01 eV."}], "notes": ["HSE06-D3(BJ)'s values are less sure, since the program warned of the state “Sb in the third atomic layer (between the dimer rows)”, the state “Sb in the third atomic layer (under a dimer row)”, the state “Sb in the fourth atomic layer (between the dimer rows)”, the state “Sb in the fourth atomic layer (under a dimer row)”, the state “Sb in the sixth atomic layer” and the state “Sb in the ninth atomic layer” (gap may close).", "In HSE06-D3(BJ) the atoms' moments differ much from r²SCAN+rVV10's in the state “Sb in the third atomic layer (under a dimer row)”, the state “Sb in the fourth atomic layer (under a dimer row)” and the state “Sb in the sixth atomic layer”."], "states": {"about": "All of these are r²SCAN+rVV10's, unless a key names another method. An atom's number is its place in the cell, and a bonded neighbour is any atom within about 1.3 times the sum of the covalent radii, which at a saddle can be a mere contact. Bader's charges are left out where their basins were doubtful, and on a slab with covalent bonds between like atoms, where their signs can mislead. Löwdin's are on another scale, and are too positive by the electrons that their orbitals miss, as their mean shows. Atoms' moments are Hirshfeld's. A slab's gap and edges are those of the whole thin slab at its k-points, surface states and underside included, so they aren't the material's own. Those points omit Γ, so they can overstate even the slab's gap, and serve only to compare states. The dipole is the whole cell's, and is positive where its positive end is on top.", "each": [{"state": "Sb in the second atomic layer", "formula": "Si₂₀₇SbAs₁₆H₃₂", "forms_relaxed_by_dft": 4, "bonded_neighbours_Å": {"Sb23": "Si39 2.60, Si38 2.67, As11 2.74, As7 2.75"}, "loewdin_charges_e": {"Sb23": 0.31, "mean of all atoms": 0.04}, "moments_muB": {"cell": 1.0, "As7": 0.17, "As11": 0.16, "Si38": 0.14, "Sb23": 0.12}, "gap_eV": {"r²SCAN+rVV10": 0.35, "HSE06-D3(BJ)": 0.56}, "band_edges_from_the_vacuum_eV": {"r²SCAN+rVV10": {"highest_filled": -4.69, "lowest_empty": -4.33}, "HSE06-D3(BJ)": {"highest_filled": -4.7, "lowest_empty": -4.15}}, "dipole_e_Å": -0.63, "positions_Å": "As7 8.58 3.53 24.94; As11 8.57 7.99 24.93; Sb23 7.69 5.76 23.60; Si38 5.59 5.77 21.94; Si39 9.60 5.76 21.83"}, {"state": "Sb in the third atomic layer (between the dimer rows)", "formula": "Si₂₀₇SbAs₁₆H₃₂", "forms_relaxed_by_dft": 2, "bonded_neighbours_Å": {"Sb38": "Si58 2.60, Si54 2.61, Si22 2.61, Si23 2.61"}, "loewdin_charges_e": {"Sb38": 0.3, "mean of all atoms": 0.04}, "gap_eV": {"r²SCAN+rVV10": 0.03, "HSE06-D3(BJ)": 0.1}, "dipole_e_Å": -0.36, "positions_Å": "Si22 3.46 5.77 23.40; Si23 8.07 5.76 23.40; Sb38 5.77 5.76 22.17; Si54 5.77 3.69 20.59; Si58 5.76 7.84 20.59"}, {"state": "Sb in the third atomic layer (under a dimer row)", "formula": "Si₂₀₇SbAs₁₆H₃₂", "forms_relaxed_by_dft": 2, "bonded_neighbours_Å": {"Sb39": "Si55 2.53, Si59 2.53, Si24 2.53, Si23 2.53"}, "loewdin_charges_e": {"Sb39": 0.34, "mean of all atoms": 0.04}, "gap_eV": {"r²SCAN+rVV10": 0.0, "HSE06-D3(BJ)": 0.08}, "dipole_e_Å": -0.29, "positions_Å": "Si23 7.74 5.77 23.43; Si24 11.48 5.76 23.43; Sb39 9.61 5.77 21.72; Si55 9.61 3.67 20.31; Si59 9.61 7.86 20.31"}, {"state": "Sb in the fourth atomic layer (between the dimer rows)", "formula": "Si₂₀₇SbAs₁₆H₃₂", "forms_relaxed_by_dft": 2, "bonded_neighbours_Å": {"Sb58": "Si74 2.59, Si75 2.59, Si38 2.59, Si42 2.59"}, "loewdin_charges_e": {"Sb58": 0.32, "mean of all atoms": 0.04}, "gap_eV": {"r²SCAN+rVV10": 0.0, "HSE06-D3(BJ)": 0.08}, "dipole_e_Å": -0.34, "positions_Å": "Si38 5.77 5.60 22.26; Si42 5.76 9.77 22.26; Sb58 5.77 7.69 20.72; Si74 3.75 7.69 19.09; Si75 7.78 7.68 19.09"}, {"state": "Sb in the fourth atomic layer (under a dimer row)", "formula": "Si₂₀₇SbAs₁₆H₃₂", "forms_relaxed_by_dft": 2, "bonded_neighbours_Å": {"Sb59": "Si39 2.53, Si43 2.53, Si76 2.54, Si75 2.54"}, "loewdin_charges_e": {"Sb59": 0.34, "mean of all atoms": 0.04}, "gap_eV": {"r²SCAN+rVV10": 0.0, "HSE06-D3(BJ)": 0.08}, "dipole_e_Å": -0.32, "positions_Å": "Si39 9.61 5.60 21.87; Si43 9.61 9.78 21.86; Sb59 9.61 7.69 20.45; Si75 7.45 7.69 19.11; Si76 11.77 7.69 19.11"}, {"state": "Sb in the sixth atomic layer", "formula": "Si₂₀₇SbAs₁₆H₃₂", "forms_relaxed_by_dft": 2, "bonded_neighbours_Å": {"Sb87": "Si102 2.55, Si75 2.56, Si71 2.56, Si103 2.57"}, "loewdin_charges_e": {"Sb87": 0.33, "mean of all atoms": 0.04}, "gap_eV": {"r²SCAN+rVV10": 0.0, "HSE06-D3(BJ)": 0.09}, "dipole_e_Å": -0.52, "positions_Å": "Si71 7.63 3.68 19.34; Si75 7.62 7.85 19.34; Sb87 7.64 5.77 17.86; Si102 5.60 5.77 16.33; Si103 9.77 5.76 16.41"}, {"state": "Sb in the ninth atomic layer", "formula": "Si₂₀₇SbAs₁₆H₃₂", "forms_relaxed_by_dft": 2, "bonded_neighbours_Å": {"Sb139": "Si122 2.56, Si151 2.56, Si155 2.56, Si123 2.57"}, "loewdin_charges_e": {"Sb139": 0.33, "mean of all atoms": 0.04}, "gap_eV": {"r²SCAN+rVV10": 0.0, "HSE06-D3(BJ)": 0.09}, "dipole_e_Å": -0.73, "positions_Å": "Si122 5.60 7.69 15.23; Si123 9.78 7.68 15.30; Sb139 7.71 7.69 13.79; Si151 7.70 5.60 12.30; Si155 7.69 9.77 12.30"}]}, "notes_on_the_results": {"doubts": ["As DFT relaxed the state “Sb in the third atomic layer (under a dimer row)”, As8–Sb39 and As11–Sb39 parted."]}, "run_times": ["r²SCAN+rVV10 relaxation in our DFT code, with the learned potential PET-MAD choosing the steps, 5 runs (256 atoms): 1,112 to 2,654 s each on 16 vCPUs (AMD EPYC, Intel Xeon).", "r²SCAN+rVV10 single point in our DFT code, with a search for lower electronic states, 16 runs (256 atoms): 464 to 2,777 s each on 16 vCPUs (AMD EPYC, AMD EPYC 9755, Intel Xeon).", "a run of our DFT code that needed more memory, 11 runs (256 atoms): 573 to 2,231 s each on 16 vCPUs (AMD EPYC, Intel Xeon).", "r²SCAN+rVV10 relaxation in our DFT code, with the learned potential PET-MAD choosing the steps, 11 runs (256 atoms): 468 to 1,925 s each on 32 vCPUs (AMD EPYC, Intel Xeon).", "rev-vdW-DF2 single point in our DFT code, with a search for lower electronic states, 7 runs (256 atoms): 187 to 1,125 s each on 16 vCPUs (AMD EPYC, AMD EPYC 9755, Intel Xeon, Intel Xeon 6975P-C).", "RPBE single point in our DFT code, with a search for lower electronic states, 7 runs (256 atoms): 283 to 1,008 s each on 16 vCPUs (AMD EPYC, AMD EPYC 9755, Intel Xeon).", "HSE06-D3(BJ) single point in our DFT code, with a search for lower electronic states, 7 runs (256 atoms): 40 to 52 s each on one H100."]}